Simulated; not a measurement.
{"formula": "NH4BAsO4F", "space_group": "Cc", "property": "lattice thermal conductivity", "of": {"temperature_K": 600}, "method": {"name": "the phonons' Boltzmann equation with three-phonon, four-phonon and isotope scattering, and wave-like tunnelling between branches, on forces from r²SCAN+rVV10", "program": "The DFT code, phono3py 4.13 and FourPhonon 1.3, with our own scripts for the force constants", "known_error": "In our tests near 300 K, some in PBEsol, crystals that were too anharmonic for this method or had imaginary modes came out at 0.3 to 4 times the measured value."}, "notes": ["The crystal is taken as perfectly ordered, and any mixing of its elements on one kind of site, as in a solid solution, would usually lower the conductivity, and greatly if their masses differ widely.", "An element's sites are numbered in the order in which the structure lists them.", "Wavevectors q are in the reciprocal axes of the conventional cell.", "The remaining notes are on the crystal's structure and ground state.", "The gap in r²SCAN+rVV10 is typically 20 to 30% too narrow, by our tests."], "caution": "Some of these results are doubtful; see the notes after them.", "values": {"conductivity_W_per_m_K": null}, "structure": {"cell": {"a": 4.404, "b": 8.079, "c": 12.468, "beta": 90.14}, "sites": [["N", "4a", 0, 0.1487, 0], ["H", "4a", 0.013, 0.2666, 0.032], ["H", "4a", 0.198, 0.0863, 0.0164], ["H", "4a", 0.3227, 0.4144, 0.5357], ["H", "4a", 0.4634, 0.3455, 0.4193], ["B", "4a", 0.3899, 0.3399, 0.8052], ["As", "4a", 0.397, 0.0174, 0.7223], ["O", "4a", 0.0164, 0.4695, 0.0975], ["O", "4a", 0.1179, 0.1286, 0.2226], ["O", "4a", 0.1658, 0.4736, 0.8169], ["O", "4a", 0.2236, 0.1896, 0.7729], ["F", "4a", 0.0249, 0.1777, 0.4064]], "relaxed_in": "r²SCAN+rVV10", "starting_structure": "a calculated one from the Materials Project"}, "ground_state": {"method": "r²SCAN+rVV10", "program": "dft", "energy_above_hull_meV_per_atom": 20, "magnetic_order": "none"}, "notes_on_the_results": {"notes": ["The conductivity isn't settled, since the calculation gives its phonons a mean width of 28.5% of their frequencies, counting none as over 100%, which is too wide for the method, whose limit is 8%. That width may be the method's error, since the crystal has stiff bonds, with phonons up to 3499 cm⁻¹, and where such bonds swing, as in a molecular ion, this method can overstate four-phonon scattering. Without four-phonon scattering, whose calculated rates are unsure once they are so high, the mean width would be 3.9%. The fitted force constants give no imaginary phonon.", "Much of the heat would pass by tunnelling between modes, which this method overestimates in a crystal of weakly bound layers, chains or molecules. The solution itself came to 2.25 W/(m K), as a mean over directions. That and the figures below may be far off, and count as no values. In our tests, crystals that were too anharmonic mostly came out at 0.4 to 0.9 times their measured conductivities, but CuI at 4 times. The force constants were fitted to the forces in 142 randomly displaced supercells, with Born charges found by perturbation theory with r²SCAN.", "By direction, the solution came to 2.41 W/(m K) along a, 2.54 along b and 1.82 along c. The lowest isn't settled, since much of it is tunnelling between modes, which this method overestimates across weakly bound layers or chains.", "The heat capacity is 3.17 MJ/(m³ K). In displacements as large as classical thermal motion's, the cubic forces are 22% of the harmonic ones. The strongest bonds set that figure, which says little of a loosely held atom. Over all the modes, most of which carry little heat, the phonons' widths are on average 28.5% of their frequencies, and would be 3.9% without four-phonon scattering. Four-phonon collisions make 38% of the scattering of those that carry the heat.", "Half of the heat is carried by phonons below 61 cm⁻¹, and nine tenths below 504, in a spectrum that reaches 3499 and whose widest gap runs from 1744 to 3177. Half is carried by free paths of over 4.0 nm, in modes that hold 0.80% of the heat capacity. Half is carried by phonons that are faster than 2.7 km/s, and half by those that live longer than 1.6 ps. These medians follow whichever modes still carry the heat, so more scattering can raise them.", "By frequency, in steps of 100 cm⁻¹ from zero, the shares of the heat are 76, 11, 2, 1, 0, 3, 0, 1, 1 and 3%, with 2% above 1000. By branch, counted from the lowest at each wavevector, the first 6 carry 16, 22, 20, 7, 11 and 5%, and the other 66 together 19%.", "These are the 8 modes with the largest shares of the heat on this mesh of 270 wavevectors, each with its number of equivalent wavevectors, its frequency, speed and lifetime, and their joint share: branch 3 at q = (0, 1/5, 0), ×2, 49 cm⁻¹, 5.6 km/s, 4.9 ps, 5.1%; branch 2 at q = (0, 1/5, 0), ×2, 29 cm⁻¹, 3.4 km/s, 13 ps, 5.0%; branch 2 at q = (1/9, 0, 0), ×2, 30 cm⁻¹, 3.6 km/s, 11 ps, 4.6%; branch 3 at q = (1/9, 0, 0), ×2, 42 cm⁻¹, 4.6 km/s, 4.5 ps, 3.3%; branch 1 at q = (0, 1/5, 1/3), ×4, 36 cm⁻¹, 2.8 km/s, 4.3 ps, 2.1%; branch 2 at q = (1/9, 1/5, 0), ×4, 34 cm⁻¹, 2.7 km/s, 4.6 ps, 1.9%; branch 3 at q = (0, 0, 1/3), ×2, 40 cm⁻¹, 4.0 km/s, 3.1 ps, 1.9%; branch 5 at q = (0, 1/5, 1/3), ×4, 61 cm⁻¹, 4.0 km/s, 1.8 ps, 1.8%. The modes nearest Γ also stand for the longer waves that the mesh misses, so their shares, and those of the lowest frequencies, depend on the mesh. The four-phonon rates are sampled at random, so the lifetime and share of a mode that is scattered mostly that way can be far off.", "It would be 27% higher without four-phonon scattering, the same with one isotope of each element, and the same by relaxation times, which treat every collision as resisting the flow. Tunnelling between modes gives 67% of it, or 1.5 W/(m K), which is left out of the shares of the heat above. Our own correction for the longest sound waves, which phono3py's mesh samples poorly, gives 5% of the conductivity. In grains of 100 nm, whose walls scatter every phonon, it is 2.18 W/(m K), or 97% as much. That includes 1.5 W/(m K) of tunnelling, which was calculated again with the walls' scattering added to the modes' widths. Of the heat in those grains, tunnelling aside, half is carried below 67 cm⁻¹ and nine tenths below 548, and the lowest three branches carry 54%. Tunnelling isn't calculated again for the mean values without four-phonon scattering and with one isotope of each element, but is held at 1.5 W/(m K).", "By the fitted force constants, the lowest optical mode at Γ is 53 cm⁻¹, moving the atoms mostly along a, with 45% of its kinetic energy on As and 40% on O (12% on O2 and 12% on O3); and the lowest mode of the waves that double the cell, at q = (0, 0, 1/2), is 34 cm⁻¹, with 43% of its kinetic energy on As and 36% on O (10% on O2). Under 40 cm⁻¹ the fit can be off by tens of cm⁻¹, and can hide a weak instability. A mode can be low because its atoms are heavy, so these shares needn't show which atom is held most loosely.", "At 600 K its phonons are strongly damped. Heat then also shifts their frequencies, which is left out, and can change the value by a third or more. The widths and the four-phonon share may be too high, and the conductivity too low, since the crystal has stiff bonds, with phonons up to 3499 cm⁻¹, and where such bonds swing, as in a molecular ion, this method can overstate four-phonon scattering. Hydrogen's zero-point motion is large, and its effect on the force constants is left out. In our test, r²SCAN gave LiH 1.5 times its measured conductivity, and NaH 3 times a pressed pellet's.", "A separate calculation of its harmonic spectrum, by frozen waves, found no imaginary mode at its own wavevectors."]}, "run_times": {"this_property": ["Drawing of randomly displaced supercells: 7 s on 4 vCPUs (AMD EPYC).", "r²SCAN+rVV10 single point, 114 runs: from 4 s (96 atoms, 4 k-points) to 17 s (120 atoms, 3 k-points) on 16 vCPUs, summing to 15 min.", "r²SCAN+rVV10 single point, 32 runs (72 atoms, 3 k-points): 7 to 16 s each on 4 vCPUs, summing to 5.8 min.", "r²SCAN DFPT permittivity and Born charges with their ground state (24 atoms, 50 k-points, further k-points of its own for the field's response): 19 s on 16 vCPUs (AMD EPYC).", "phono3py and FourPhonon, phonon Boltzmann transport with three-phonon scattering and randomly sampled four-phonon processes, after a fit of force constants to given forces (24 atoms, 270 three-phonon q-points): 19 min on 16 vCPUs (Intel Xeon).", "Together these used 9.4 vCPU-hours."]}}